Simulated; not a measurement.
{"formula": "Si3N4", "space_group": "P6_3/m", "property": "refractive index and optical absorption", "method": {"name": "r²SCAN by independent particles, moved to HSE06's gap, without excitons, local fields, phonons or spin–orbit coupling", "program": "dft", "known_error": "In our tests on 54 crystals with direct gaps over 1.2 eV, it missed the refractive index measured below the gap by 3% on average, while Abbe numbers were about a quarter too high, and absorption near the edge was often only half the measured."}, "notes": ["The remaining notes are on the crystal's structure and ground state.", "The gap in r²SCAN is typically 20 to 30% too narrow, by our tests."], "values": {"refractive_index_at_long_wavelengths": 1.95, "electronic_permittivity": 3.82, "refractive_index_at_589_nm": 1.98, "refractive_index_at_589_nm_by_polarisation": {"across c": 1.98, "along c": 1.99}, "birefringence_at_long_wavelengths": 0.014, "birefringence_at_589_nm": 0.014, "abbe_number": 55, "onset_of_direct_absorption_at_1_per_μm_eV": 6.56, "onset_above_band_gap_eV": 0.79, "onset_of_direct_absorption_at_10_per_μm_eV": 7.29, "direct_absorption_at_589_nm_per_μm": 0, "efficiency_of_an_ideal_solar_cell_0.5_μm_thick_by_direct_absorption_percent": 0.0}, "measured": ["Measured: electronic permittivity 4.", "Measured: refractive index 2.05 (β, at 589 nm, least principal value, depends strongly on additives or impurities).", "Measured: refractive index 2.05 (β, at 589 nm, in the basal plane).", "Measured: refractive index 2.04 (β, single crystal, at 589 nm, along c, immersion).", "Measured: refractive index 2.05 (β, at 589 nm, least principal value)."], "structure": {"cell": {"a": 7.606, "c": 2.906}, "sites": [["Si", "6h", 0.1754, 0.406, 0.25], ["N", "2c", "1/3", "2/3", 0.25], ["N", "6h", 0.3303, 0.2991, 0.25]], "relaxed_in": "r²SCAN", "starting_structure": "a measured one from the Crystallography Open Database"}, "ground_state": {"method": "r²SCAN", "program": "dft", "energy_above_hull_meV_per_atom": 0, "magnetic_order": "none"}, "notes_on_the_results": {"notes": ["Every transition is moved up by 0.80 eV, which makes the least direct gap 6.00 eV, as in HSE06. The band gap in HSE06 is 5.77 eV, and without phonons nothing is absorbed between the two.", "The transition across r²SCAN's least direct gap, at Γ, is weak: its Kane energy 2|p|²/m is 0.10 eV, as a mean over polarisations (0.00 across c and 0.31 along c). The first transition at that point whose mean Kane energy is 1 eV or more lies 0.51 eV higher.", "Direct absorption that is under 1 per μm, but can still matter in a thick piece, begins at the least direct gap of 6.00 eV.", "Some polarisation reaches 1 per μm at 6.35 eV, and at 6.65 eV all of them do, a spread of 0.30 eV. By axis, it is first reached at 6.65 eV across c and 6.35 eV along c.", "Up to 13 eV, the mean ε₂, smoothed, has peaks of 6.0 at 9.2 eV and 7.9 at 10.6 eV.", "The onsets share the error of HSE06's gap. In our tests on crystals other than halides to which it gave 4 to 6 eV, HSE06 missed 14 measured band gaps by 0.4 eV on average, nearly always too narrow, and 28 edges of absorption by as much, either way."]}, "run_times": {"this_property": ["HSE06 single point with band energies (14 atoms, 63 k-points, bands at 3 k-points): 34 s on 16 vCPUs (AMD EPYC).", "r²SCAN single point with independent-particle optics, 2 runs (14 atoms, 160 k-points): 9 s (1 k-point for the optics, 24 empty bands) and 5.6 min (36 empty bands) on 4 vCPUs (Intel Xeon).", "Together these used 32 vCPU-minutes."]}}